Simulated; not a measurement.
{"formula": "MgNiIr2", "space_group": "C2/m", "property": "magnetic ground state among collinear orders", "method": {"name": "r²SCAN", "program": "dft", "known_error": "On metals of V to Ni other than oxides and halides in our tests, it told rightly whether a magnet has a net moment or is an antiferromagnet in 82 of 96, made strong magnets' net moments 14% too large on average, and gave moments to 13 of 22 that have no magnetic order. Its competing phases and elements may have used any of our builds. Put on one zero, their energies agreed within 0.13 meV per atom in nine of ten, but about one magnetic run in fifty ended in another state."}, "notes": ["The moments are spins alone, and a site's is that within a sphere whose radius is about 0.4 of its atom's shortest bond.", "The values with spin–orbit coupling rest on a further run, with no atom moved and the spins started along c. All the others leave it out.", "Moments that are too large can reverse the polarisation's sign, as they do in iron.", "In our tests r²SCAN made most magnetic metals' net moments too large, a few by over half. A weak moment can be several times too large, and even a large one may not be real."], "caution": "Some of these results are doubtful; see the notes after them.", "structure": {"cell": {"a": 8.751, "b": 2.731, "c": 4.709, "beta": 100.98}, "sites": [["Mg", "2a", 0, 0, 0], ["Ni", "2d", 0, 0.5, 0.5], ["Ir", "4i", 0.2424, 0, 0.7354]], "relaxed_in": "r²SCAN", "starting_structure": "a calculated one from the Alexandria database"}, "values": {"magnetic_order": "ferromagnetic", "kind_of_order_is_decided_in_this_method": false, "net_moment_μB_per_formula_unit": 1.06, "magnetisation_T": 0.22, "site_moments_μB": {"Ni": 0.73, "Ir": 0.2}, "spin_polarisation_at_fermi_level_percent": -30, "with_spin_orbit": {"sizes_of_spin_moments_μB": {"Ni": 0.71, "Ir": 0.2}, "net_spin_moment_μB_per_formula_unit": 1.05}, "without_it_on_the_same_k_points": {"sizes_of_spin_moments_μB": {"Ni": 0.73, "Ir": 0.21}, "net_spin_moment_μB_per_formula_unit": 1.08}, "list_of_orders": [{"order": "parallel spins", "energy_meV_per_magnetic_atom": 0}, {"order": "spins opposed in none of the Ni–Ni pairs at 2.73 Å, none at 4.58 Å and all at 4.70 Å", "energy_meV_per_magnetic_atom": 3.3}, {"order": "spins opposed in half of the Ni–Ni pairs at 2.73 Å, 1/4 at 4.58 Å and none at 4.70 Å", "energy_meV_per_magnetic_atom": 26}, {"order": "spins opposed in all of the Ni–Ni pairs at 2.73 Å, half at 4.58 Å and all at 4.70 Å", "energy_meV_per_magnetic_atom": 35}]}, "ground_state": {"method": "r²SCAN", "program": "dft", "energy_above_hull_meV_per_atom": 108}, "notes_on_the_results": {"notes": ["By their coarse meshes of k-points, the list's energies can be several meV off.", "The polarisation is averaged over about 0.1 eV, and is negative since it favours the minority spin.", "The magnetic order is undecided, since the lowest states are too close to rank with confidence. One of them has opposed spins and no net moment, and the values are for another.", "This is the lowest state found from 11 collinear starts. The list's distances and energies, per Ni, are from rougher runs with fewer k-points, on the structure relaxed from parallel spins. With the two compared states relaxed and with the full k-points, the best other state lies 3.5 meV per Ni higher. The list leaves out further states, from +39 up."]}}